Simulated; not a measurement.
{"formula": "FeCu5Au6", "space_group": "Immm", "property": "orbital make-up of the electronic states", "method": {"name": "r²SCAN, with Löwdin's projections of the states", "program": "our DFT code", "known_error": "In our tests on 61 crystals, our DFT code and VASP agreed within 0.05 eV on a centre and 1 point on a share nine times in ten, but another choice of orbitals often changes a share by 10 to 60% of itself, and typically moves a centre by 0.1 eV, or by 0.3 for an early metal's d and 0.7 for a metal's p."}, "notes": ["Our DFT code projects the states on free atoms' orbitals, made orthogonal by Löwdin's method, and our own script averages over energy, so counts and shares are approximate.", "A shell's centre is the mean energy of the middle 80% of its filled states, over all its element's atoms, and its marks are the means around their 10% and 90% points. Its count includes its share of the bonds, so a formally empty shell has one too.", "Energies are from the Fermi level, and states are counted down to −12 eV. A shell may have gaps between its marks, so its centre is a mean and needn't be a level. Weight in a distant band can pull a mark far out, and the centre too.", "Densities of states are of both spins, and are converged to about 5%, except beside narrow peaks and in dips. Those at the Fermi level are averaged over about 0.1 eV, so beside a steep edge they take in its tail.", "These states are calculated without spin–orbit coupling, which would split Au 5d.", "The remaining notes are on the crystal's structure and ground state.", "r²SCAN puts the magnetic metals Cr, Fe and Co too low in energy beside many of their compounds, so one that has been made can seem unstable, most of all where that element is among its competing phases.", "r²SCAN can give a metal moments that are too large, or that the real one lacks, and can choose the wrong order."], "caution": "Some of these results are doubtful; see the notes after them.", "values": {"filled_shells": {"Fe 3d": {"electrons_per_atom": 6.6, "centre_eV": -3.3, "lower_mark_eV": -5.8, "upper_mark_eV": -0.6}, "Cu 3d": {"electrons_per_atom": 9.8, "centre_eV": -2.54, "lower_mark_eV": -4.6, "upper_mark_eV": -1.8}, "Au 5d": {"electrons_per_atom": 9.7, "centre_eV": -4.85, "lower_mark_eV": -6.4, "upper_mark_eV": -2.4}}, "states_at_the_fermi_level_per_eV_per_atom": 0.32, "mean_states_per_eV_per_atom_in_ranges_from_the_fermi_level": {"−1.5 to 0 eV": 0.39, "−0.3 to 0 eV": 0.35, "0 to 0.3 eV": 0.32, "0 to 1.5 eV": 0.37}, "shares_at_the_fermi_level_percent": {"Fe 3d": 24, "Au 5d": 13, "Cu 3d": 11, "the rest": 52}, "states_at_the_fermi_level_per_eV_per_atom_of_its_element": {"Fe 3d": 0.91, "Cu 3d": 0.088, "Au 5d": 0.082}}, "structure": {"cell": {"a": 4.454, "b": 5.901, "c": 13.381}, "sites": [["Fe", "2a", 0, 0, 0], ["Cu", "2d", 0.5, 0, 0.5], ["Cu", "4i", 0, 0, 0.3331], ["Cu", "4j", 0.5, 0, 0.1651], ["Au", "4h", 0, 0.2485, 0.5], ["Au", "8l", 0, 0.2509, 0.1676]], "relaxed_in": "r²SCAN", "starting_structure": "a calculated one from the Alexandria database"}, "ground_state": {"method": "r²SCAN", "program": "our DFT code", "energy_above_hull_meV_per_atom": 35, "magnetic_order": "antiferromagnetic"}, "notes_on_the_results": {"notes": ["Within 1.5 eV of the Fermi level the density of states, per eV and atom and averaged over about 0.1 eV, is highest (0.54) at the lower end of that range. Within 1.5 eV of the Fermi level it is lowest (0.31) at +0.10 eV.", "The rest of the states lies in shells that aren't named, such as most elements' outer s, or in no orbital, as between the atoms. At the Fermi level it is so large that the named shells are a poor description. Most metals' empty p shells aren't projected on, so their neighbours' counts and shares take in part of that weight.", "The remaining notes are on the crystal's structure and ground state.", "In its magnetic order, a distortion shifts atoms by up to 0.02 Å, which is averaged out in the structure that is given."]}, "run_times": {"this_property": ["Our DFT code, r²SCAN single point with density of states (24 atoms, 9×9×9 k-mesh, 16×16×16 k-mesh for the density of states, spin-polarised): 25 min on 16 vCPUs (Intel Xeon)."]}}